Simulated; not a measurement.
{"formula": "CaCr2Al10", "space_group": "P4/nmm", "property": "Bader charges", "method": {"name": "r²SCAN, with Bader's analysis of the density", "program": "our DFT code", "known_error": "In our tests on over 100 crystals, our DFT code's and VASP's mean charges of an element differed by 0.01 e in the median, and by about 0.3 e at most, in perchlorates, where our DFT code's match a calculation with all the electrons."}, "notes": ["Sites are numbered by element in the order of the structure's list, and are given only where an element's atoms differ by 0.05 e or more.", "A Bader charge is not an oxidation state: in a salt it's usually smaller, and in an alloy it also counts how the atoms share the space.", "Our own script averages the atoms' charges, and gives any maximum of the density on a bond between two like atoms of a non-metal or metalloid to those atoms.", "Electrons between the atoms, as in an electride, count as an atom's unless the density has a maximum there.", "The remaining notes are on the crystal's structure and ground state.", "r²SCAN puts the magnetic metals Cr, Fe and Co too low in energy beside many of their compounds, so one that has been made can seem unstable, most of all where that element is among its competing phases.", "r²SCAN can give a metal moments that are too large, or that the real one lacks, and can choose the wrong order."], "values": {"mean_charges_e": {"Ca": 1.33, "Cr": -0.69, "Al": 0.01}, "charges_of_unlike_sites_e": {"Al1": 0.18, "Al2": -0.03, "Al3": -0.16, "Al4": 0.18, "Al5": -0.15}, "mean_basin_volumes_Å3": {"Ca": 13.6, "Cr": 17.6, "Al": 16.7}}, "structure": {"origin_choice": 2, "cell": {"a": 12.91, "c": 5.185}, "sites": [["Ca", "2a", 0.75, 0.25, 0], ["Ca", "2c", 0.25, 0.25, 0.4873], ["Cr", "8i", 0.25, 0.5091, 0.7501], ["Al", "8g", 0.0753, 0.9247, 0], ["Al", "8h", 0.136, 0.864, 0.5], ["Al", "8i", 0.25, 0.0085, 0.2523], ["Al", "8j", 0.0758, 0.0758, 0.5183], ["Al", "8j", 0.1397, 0.1397, 0.9748]], "relaxed_in": "r²SCAN", "starting_structure": "a calculated one from the Materials Project"}, "ground_state": {"method": "r²SCAN", "program": "our DFT code", "energy_above_hull_meV_per_atom": 16, "magnetic_order": "antiferromagnetic"}, "notes_on_the_results": {"notes": ["The remaining notes are on the crystal's structure and ground state.", "Against the structure on which the magnetic orders were first compared, the lowest one's relaxation shifts atoms by up to 0.06 Å."]}, "run_times": {"this_property": ["Our DFT code, r²SCAN single point with Bader charges (52 atoms, 108 k-points, spin-polarised): 2.9 min on 16 vCPUs (AMD EPYC)."]}}